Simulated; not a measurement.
{"formula": "Li3Pm2TbSe6", "space_group": "C2/m", "property": "effective masses", "method": {"name": "r²SCAN without spin–orbit coupling or phonons, as the bare bands' conductivity masses, averaged over each edge's carriers at 300 K", "program": "Our DFT code and BoltzTraP2 26.3.1", "known_error": "We have no test with 4f electrons in the core, and in our tests against HSE06 with spin–orbit coupling, r²SCAN's mean masses were 8% off for the electrons of 12 semiconductors and 13% off for the holes of nine, which were mostly too light."}, "notes": ["A carrier's mass is the harmonic mean over directions.", "The distance to the next band is the least at one k-point, among the states within 0.1 eV of the edge.", "Real 4f levels, which are left out, can lie within the gap, and then take the place of a band edge.", "Coordinates of k are in the reciprocal axes of the conventional cell.", "The remaining notes are on the crystal's structure and ground state.", "Pm and Tb are calculated as trivalent, with their 4f electrons held in the core, so those moments and levels are left out. Their PAW files are pslibrary's, regenerated with an added f projector that was set by agreement with VASP.", "The gap in r²SCAN is typically 20 to 30% too narrow, by our tests."], "structure": {"cell": {"a": 7.168, "b": 12.416, "c": 6.939, "beta": 110.1}, "sites": [["Li", "2a", 0, 0, 0], ["Li", "4g", 0, 0.336, 0], ["Pm", "4h", 0, 0.1669, 0.5], ["Tb", "2d", 0, 0.5, 0.5], ["Se", "4i", 0.257, 0, 0.7543], ["Se", "8j", 0.2489, 0.3362, 0.7555]], "relaxed_in": "r²SCAN", "starting_structure": "a calculated one from the Alexandria database"}, "values": {"electron_mass_mₑ": 0.44, "electron_masses_by_direction_mₑ": {"along b": 0.41, "along a": 0.42, "normal to the ab plane": 0.51}, "electron_density_of_states_mass_mₑ": 1.1, "effective_density_of_conduction_states_at_300_K_per_cm3": 3e+19, "conduction_bottom_at": "zone-boundary point k = (0, 1, 0)", "distance_to_the_next_conduction_band_eV": 0.53, "hole_mass_mₑ": 0.75, "hole_masses_by_direction_mₑ": {"normal to the ab plane": 0.34, "along b": 1.9, "along a": 1.9}, "hole_density_of_states_mass_mₑ": 1.7, "effective_density_of_valence_states_at_300_K_per_cm3": 5.6e+19, "valence_top_at": "Γ", "distance_to_the_next_valence_band_eV": 0.12}, "ground_state": {"method": "r²SCAN", "program": "our DFT code", "energy_above_hull_meV_per_atom": 1, "magnetic_order_without_4f_moments": "none"}, "run_times": {"this_property": ["Our DFT code, r²SCAN single point with band energies, 6 runs (12 atoms, 36 k-points): from 9 s (bands at 64 k-points) to 33 s (bands at 264 k-points) on 16 vCPUs, summing to 88 s.", "BoltzTraP2, band interpolation and Boltzmann transport (12 atoms, 5 bands, 716 irreducible k-points): 41 s on 4 vCPUs (AMD EPYC).", "Together these used 26 vCPU-minutes."]}}